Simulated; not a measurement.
{"formula": "GaS", "space_group": "P6_3/mmc", "property": "point defect", "of": {"defect": "P on S's site"}, "method": {"name": "HSE06 supercell at one k-point, with the atoms held where r²SCAN+rVV10 left them after a search in PBEsol, and corrected for its size", "program": "VASP 6.6.1, with our DFT code for the band gap and the permittivities, and pydefect 0.10.1 for the correction", "known_error": "Only two deep acceptors' levels were checked, which were 0.06 and 0.13 eV deeper than measured."}, "notes": ["Charges from +1 to −1 were calculated, in a supercell of 56 atoms whose images lie 9.5 Å apart. There, at one mean-value k-point, away from Γ, VASP relaxed eight defect structures with PBEsol, and then, with r²SCAN+rVV10, the best at each charge that the defect held. A relaxation stops, often at its first step in the second functional, once it is predicted to gain under 4 meV more in the first or 8 meV in the second, and that gain is counted. One that runs out of steps may have up to 50 meV left. The size correction (after Kumagai and Oba) uses a static permittivity of 5.3 to 9.4 by axis.", "Only the nearest neighbours are listed, so longer bonds may be left out.", "The remaining notes are on the crystal's structure and ground state.", "The gap in r²SCAN+rVV10 is typically 20 to 30% too narrow, by our tests."], "values": {"host_band_gap_eV": 2.33, "stable_charges": [0, -1], "transition_levels": [{"charges": "0/-1", "above_valence_band_eV": 0.56, "below_conduction_band_eV": 1.77}]}, "structure": {"cell": {"a": 3.579, "c": 15.566}, "sites": [["Ga", "4f", "1/3", "2/3", 0.1717], ["S", "4f", "1/3", "2/3", 0.6029]], "relaxed_in": "r²SCAN+rVV10", "starting_structure": "a measured one from the Crystallography Open Database"}, "ground_state": {"method": "r²SCAN+rVV10", "program": "our DFT code", "energy_above_hull_meV_per_atom": 0, "magnetic_order": "none"}, "notes_on_the_results": {"notes": ["VASP then ran HSE06 on three of the defect's structures and on the perfect cell, with the atoms held. Those are the states that were stable in r²SCAN or might become so, and the hybrid hasn't tested any other charge. The valence-band top is the perfect cell's highest level, moved by r²SCAN's step from its k-point to the true top, and the gap of 2.3 eV is HSE06's by our DFT code.", "As the Fermi level rises through the gap, the defect's charge goes from 0 to −1. (0/−1) lies 0.56 eV above the valence-band top and 1.77 eV below the conduction-band bottom. No positive state was found to be stable in the gap (though the crossing (+1/0) lies only 0.23 eV inside the valence band).", "Counting from the valence-band top, the study from r²SCAN+rVV10's energies, in the same gap, has (0/−1) at 0.56 eV.", "At a charge of −1, it has 3 Ga at 2.31 Å, where S had 3 Ga at 2.33 Å. At a charge of 0, with one unpaired electron and 44% of the atoms' spin on one P, it has 3 Ga at 2.31 Å, where S had 3 Ga at 2.33 Å."]}, "run_times": {"this_property": ["Our DFT code, r²SCAN single point, 2 runs (8 atoms): 5 s (98 k-points) and 7 s (363 k-points) on 4 vCPUs (AMD EPYC).", "Our DFT code, r²SCAN single point with band energies, 3 runs (8 atoms): from 6 s (98 k-points, bands at 8 k-points) to 8 s (98 k-points, bands at 53 k-points) on 4 vCPUs (AMD EPYC), summing to 21 s.", "Our DFT code, HSE06 single point with band energies (8 atoms, 98 k-points, bands at 2 k-points): 27 s on 16 vCPUs (AMD EPYC).", "Our DFT code, r²SCAN DFPT Γ-point phonons, permittivity and Born charges with their ground state (8 atoms, 128 k-points, further k-points of its own for the field's response): 23 s on 16 vCPUs (AMD EPYC).", "pydefect, finite-size charge corrections, 9 runs: 2 to 3 s each on 4 vCPUs (AMD EPYC), summing to 21 s.", "Its runs, timed or not, include those on the perfect crystal, and the semilocal search for the defect's structures."]}}